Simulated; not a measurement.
{"step": "Al(CH3)BrCl* → Al(CH3)Cl* + Br*", "face": "Al₃Sc(111)", "about": "Part of a network of reactions for the thermal atomic layer deposition of Al3Sc on itself. The slab was cut from the crystal at rev-vdW-DF2's lattice (a = 4.094 Å), and is 7.3 Å thick, with its lowest 50% of atoms held and Al and Sc outermost. In rev-vdW-DF2 it had the lowest surface energy of 9 endings of 5 low-index faces that aren't polar, each in its smallest cell, at chemical potentials midway between those of the film's equilibria with its two neighbouring solids. In rev-vdW-DF2's tests of this slab with Cl, CO and an adatom, a finer k-mesh than the energies' moved an energy of adsorption by up to 0.03 eV (2.3%), a wider cell (where the site was the same) by 0.04 eV (2.8%), and more held layers by 0.11 eV (7.6%), where the percentages are of those energies' mean size.", "method": "Plane-wave PAW DFT in our DFT code. rev-vdW-DF2 made the structures and vibrations, from starts that learned potentials proposed, and r²SCAN+rVV10, optB88-vdW and RPBE are single points on those structures. optB88-vdW is close kin to rev-vdW-DF2, so their agreement shows little, and RPBE has no dispersion, so it binds large fragments too weakly. A star marks what is adsorbed. Each fragment is alone in its cell on a clean face, where a film that grows is crowded and rough. Energies are electronic, with no zero-point energy unless they say so. The slab is Al48Sc16, with its lowest 32 atoms held, in a cell of 1.16 nm² by 25 Å, with a dipole correction. Its k-mesh is 2×2 shifted for structures and 3×3 shifted for energies, which are extrapolated from a Gaussian smearing of 0.2 eV. Each energy had a search for lower electronic states. rev-vdW-DF2's also tested for a magnet, and the other methods have spin only where it found one. Wavenumbers are with the slab held still, so by the reduced mass the stretch of a bond to one of its atoms is too low, by up to about half where that atom is much the lighter. Reactants and products are each at their lowest found, and apart, from runs that aren't among those timed here. Free molecules and solids were relaxed in rev-vdW-DF2 too, in cells and meshes of their own, and each method has one cutoff for them and the slab. Atoms count as bonded within 1.22 times the sum of their covalent radii plus 0.1 Å, and hollows of different stacking aren't told apart.", "search": "The learned potential PET-MAD began 18 scans and 40 guesses with the bonds half made, and refined the lowest, which it also tried at 24 other places. Another learned potential climbed from 32 copies of the lowest tops. DFT tried 3 of the lowest paths, and a lower one may exist. Moves between sites and conformers are taken to be faster than the step. One calculator jumped between all these structures, which is the likely cause of any warning on its trajectory's energy.", "known_errors": ["Against 15 barriers of small molecules on Ru, Rh, Ir and NiAl, derived from measurements (three are those of functionals that match molecular beams, one of them RPBE), the mean absolute error was 0.41 eV (46% of the mean size) in rev-vdW-DF2, 0.50 (55%) in r²SCAN+rVV10, 0.35 (39%) in optB88-vdW and 0.16 (18%) in RPBE. On average rev-vdW-DF2 put the 7 from the gas 0.56 eV (77%) too low, the 5 splittings on the surface 0.29 eV (31%) too low and the 3 recombinations 0.28 eV (22%) too high. In rev-vdW-DF2, 29 differences between them of over 0.2 eV (0.87 on average) were 58% off, and 86% had the right sign. So rev-vdW-DF2 missed our pass mark (0.2 eV and 25%, with differences under 50% off and 85% right in sign). RPBE met it. Trends between faces are barely tested. No measured case had a halogen, a precursor or a large ligand, or was on Mo or a silicide.", "In all 26 whole reactions that were checked against tabulated enthalpies (of metal halides, carbonyls and RuO₄), all four methods put the way from the gaseous precursor to the film too far uphill, by a mean 1.6 to 1.9 eV a molecule (47% to 57% of the mean size). Their spread doesn't show this error, and how it's shared among the steps is unknown.", "A random 162 steps were searched again on PET-MAD alone, about three times as hard and from another seed. In rev-vdW-DF2 its top was over 0.1 eV lower (about 14% of a typical barrier) in 24, and that much higher in 11. Only 10 of the lower ones were converged saddles that lead to the products, and those were at most 0.5 eV lower.", "As a test of the program alone, VASP made r²SCAN+rVV10 single points on the same structures for 1099 steps of smaller fragments without spin. Its barriers differed from our DFT code's by a mean 0.004 eV (0.6% of their mean size), and by at most 0.03."], "outcome": "The top is a saddle that was converged on DFT's forces, with a negative curvature along its mode. DFT relaxations from its two sides gave the structures before and after it. Those could stop at 0.05 eV/Å, so either may be a shelf and no true minimum.", "top_above_the_reactants_eV": {"rev-vdW-DF2": 0.07, "r²SCAN+rVV10": 0.12, "optB88-vdW": 0.07, "RPBE": 0.1, "range": "0.05 eV, of values near zero (0.05 eV without RPBE)"}, "top_above_the_free_molecule_eV": {"rev-vdW-DF2": -1.78, "r²SCAN+rVV10": -1.8, "optB88-vdW": -1.82, "RPBE": -0.81, "range": "1.01 eV, 65% of their mean size (0.04 eV without RPBE)", "signs": "agree"}, "reaction_energy_eV": {"rev-vdW-DF2": -0.19, "r²SCAN+rVV10": -0.22, "optB88-vdW": -0.17, "RPBE": -0.21, "range": "0.05 eV, 25% of their mean size (0.05 eV without RPBE)", "signs": "agree"}, "rates": {"about": "By transition-state theory, at kT/h over the highest in free energy of the top and the two sides, with no tunnelling, diffusion or count of equivalent paths. Where two fragments meet, a constant is per site, and is to be multiplied by both coverages. The adsorbate's atoms vibrate harmonically on a rigid slab, with imaginary modes and those under 50 cm⁻¹ raised to that, which understates the entropy of what is loosely bound.", "°C": [200, 300, 400], "forward": {"rev-vdW-DF2_zero_point_change_to_the_top_eV": 0.0, "rev-vdW-DF2_prefactor_over_the_top_at_300_°C_per_s": "1.3e+12", "log10_rate_constant_per_s": {"rev-vdW-DF2": [11.4, 11.5, 11.6], "r²SCAN+rVV10": [10.9, 11.1, 11.3], "optB88-vdW": [11.4, 11.6, 11.6], "RPBE": [11.1, 11.3, 11.4], "range": [0.5, 0.5, 0.3], "range_without_RPBE": [0.5, 0.5, 0.3]}}, "backward": {"rev-vdW-DF2_zero_point_change_to_the_top_eV": 0.0, "rev-vdW-DF2_prefactor_over_the_top_at_300_°C_per_s": "9.4e+11", "log10_rate_constant_per_s": {"rev-vdW-DF2": [9.1, 9.6, 9.9], "r²SCAN+rVV10": [8.4, 9.0, 9.4], "optB88-vdW": [9.4, 9.8, 10.2], "RPBE": [8.6, 9.2, 9.6], "range": [1.0, 0.8, 0.8], "range_without_RPBE": [1.0, 0.8, 0.8]}}, "from_the_gas": {"about": "Of an ideal gas that is trapped at every collision, and then either leaves or takes this step, on 15 sites a nm².", "collisions_per_site_and_s_at_10_Pa": [6400.0, 5800.0, 5400.0], "log10_chance_per_collision": {"rev-vdW-DF2": [0.0, 0.0, 0.0], "r²SCAN+rVV10": [0.0, 0.0, 0.0], "optB88-vdW": [0.0, 0.0, 0.0], "RPBE": [0.0, 0.0, -0.1], "range": [0.0, 0.0, 0.1], "range_without_RPBE": [0.0, 0.0, 0.0]}}}, "in_rev-vdW-DF2": {"apart": {"Al(CH3)BrCl*": "Al to 2 Al and 1 Sc; Br to 1 Al and 1 Sc; Cl to 1 Sc", "Al(CH3)Cl*": "Al to 2 Al and 1 Sc; Cl to 1 Sc", "Br*": "Br to 2 Al and 1 Sc"}, "along_the_path": {"before": {"eV_against_the_top_on_the_structures_mesh": -0.08, "parting_Al1–Br2_Å": 2.65, "bonded": "Al to 2 Al and 1 Sc; Br to 1 Al and 1 Sc; Cl to 1 Sc"}, "top": {"eV_against_the_top_on_the_structures_mesh": 0.0, "parting_Al1–Br2_Å": 3.38, "bonded": "Al to 2 Al and 1 Sc; Br to 1 Sc; Cl to 1 Sc"}, "after": {"eV_against_the_top_on_the_structures_mesh": -0.26, "parting_Al1–Br2_Å": 4.72, "bonded": "Al to 2 Al and 1 Sc; Br to 2 Al and 1 Sc; Cl to 1 Sc"}}, "at_the_top": {"bonds_to_the_slab_Å": {"Al1–Al(s)": [2.68, 2.83], "Al1–Sc(s)": [2.95], "Br2–Sc(s)": [2.56], "Cl7–Sc(s)": [2.63]}, "own_bonds_Å": {"Al1–C3": 1.96, "C3–H4": 1.1, "C3–H5": 1.1, "C3–H6": 1.1, "Al1–Cl7": 2.26}, "bader_charge_e": -0.91, "bader_charges_e": {"Al1": 1.23, "Br2": -0.64, "C3": -0.71, "H4": 0.01, "H5": 0.01, "H6": 0.02, "Cl7": -0.83}, "work_function_eV": {"clean": 4.43, "with_it": 4.66}, "d_band_centre_of_the_bonded_atoms_when_clean_eV": 1.95, "largest_move_of_a_slab_atom_Å": 0.2, "wavenumbers_cm-1": "29i 18 57 64 93 108 117 150 156 162 210 347 622 645 677 1162 1389 1394 2933 3013 3034", "structure_Å": "Al1 0.00 0.00 2.14; Br2 2.48 -2.28 2.41; C3 -0.48 -0.94 3.79; H4 -0.59 -2.02 3.62; H5 -1.44 -0.54 4.15; H6 0.28 -0.77 4.57; Cl7 0.21 2.20 2.61; Sc(s) 0.14 2.01 -0.01; Al(s) -1.40 -0.50 -0.08; Al(s) 1.63 -0.40 -0.14; Sc(s) 3.01 -2.98 0.00"}}, "notes": ["No barrier was sought between the gas and its adsorbed state."], "run_times": ["a search for a fragment's poses with the learned potential PET-MAD (71 atoms): 534 s on 16 vCPUs (AMD EPYC).", "a search for a step's saddles with the learned potential PET-MAD (71 atoms): 1,039 s on 16 vCPUs (AMD EPYC).", "rev-vdW-DF2 search for a saddle and its ends in our DFT code, with the learned potential PET-MAD choosing the steps, 2 runs (71 atoms): 347 to 441 s each on 16 vCPUs (AMD EPYC, Intel Xeon).", "rev-vdW-DF2 relaxation of a slab in our DFT code (64 atoms): 17 s on 16 vCPUs (AMD EPYC).", "rev-vdW-DF2 single point on a slab in our DFT code, with a search for lower electronic states, 3 runs (64 to 71 atoms): 14 to 134 s each on 16 vCPUs (AMD EPYC).", "r²SCAN+rVV10 single point on a slab in our DFT code, with a search for lower electronic states, 2 runs (64 to 71 atoms): 59 to 73 s each on 16 vCPUs (AMD EPYC).", "optB88-vdW single point on a slab in our DFT code, with a search for lower electronic states, 2 runs (64 to 71 atoms): 23 to 41 s each on 16 vCPUs (AMD EPYC).", "RPBE single point on a slab in our DFT code, with a search for lower electronic states, 2 runs (64 to 71 atoms): 12 to 26 s each on 16 vCPUs (AMD EPYC).", "searches for saddles and their ends with a learned potential, and not DFT (71 atoms): 18 s on one shared H100.", "rev-vdW-DF2 force constants of an adsorbate by finite differences in our DFT code, 2 runs (71 atoms): 208 to 214 s each on 16 vCPUs (AMD EPYC)."]}